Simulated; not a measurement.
{"formula": "C26H26Br2N4O2", "space_group": "P-1", "property": "Bader charges", "method": {"name": "r²SCAN+rVV10, with Bader's analysis of the density", "program": "our DFT code", "known_error": "In our tests on over 100 crystals, our DFT code's and VASP's mean charges of an element differed by 0.01 e in the median, and by about 0.3 e at most, in perchlorates, where our DFT code's match a calculation with all the electrons."}, "notes": ["Sites are numbered by element in the order of the structure's list, and are given only where an element's atoms differ by 0.05 e or more.", "A Bader charge is not an oxidation state: in a salt it's usually smaller, and in an alloy it also counts how the atoms share the space.", "Our own script averages the atoms' charges, and gives any maximum of the density on a bond between two like atoms of a non-metal or metalloid to those atoms."], "caution": "The crystal's structure or ground state is in some doubt; see the notes after the results.", "structure": {"cell": {"a": 4.651, "b": 7.524, "c": 16.749, "alpha": 95.63, "beta": 91.79, "gamma": 94.7}, "sites": [["C", "2i", 0.0833, 0.0024, 0.4669], ["C", "2i", 0.0884, 0.1542, 0.4137], ["C", "2i", 0.1459, 0.1969, 0.0628], ["C", "2i", 0.196, 0.1548, 0.2109], ["C", "2i", 0.2687, 0.2903, -0.0047], ["C", "2i", 0.282, 0.8803, 0.4311], ["C", "2i", 0.2982, 0.2641, 0.1437], ["C", "2i", 0.3343, 0.2647, 0.6711], ["C", "2i", 0.3458, 0.23, 0.2907], ["C", "2i", 0.3948, 0.2101, 0.9331], ["C", "2i", 0.3823, 0.7156, 0.4444], ["C", "2i", 0.3963, 0.9591, 0.364], ["C", "2i", 0.4204, 0.3581, 0.6074], ["H", "2i", -0.0384, 0.154, 0.216], ["H", "2i", 0.0845, 0.7825, 0.9334], ["H", "2i", 0.1603, 0.0524, 0.0511], ["H", "2i", 0.2567, 0.435, -0.0003], ["H", "2i", 0.2422, 0.0151, 0.1969], ["H", "2i", 0.2665, 0.4063, 0.1587], ["H", "2i", 0.2765, 0.3618, 0.31], ["H", "2i", 0.3053, 0.6447, 0.4934], ["H", "2i", 0.3362, 0.485, 0.5992], ["H", "2i", 0.4088, 0.066, 0.9268], ["H", "2i", 0.4848, 0.2839, 0.8859], ["H", "2i", 0.42, 0.7573, 0.7145], ["H", "2i", 0.4682, 0.7417, 0.8613], ["O", "2i", 0.0485, 0.714, 0.5821], ["N", "2i", 0.2827, 0.1192, 0.3552], ["N", "2i", 0.4167, 0.1067, 0.6862], ["Br", "2i", 0.0854, 0.371, 0.7466]], "relaxed_in": "r²SCAN+rVV10", "starting_structure": "a measured one from the Crystallography Open Database"}, "values": {"mean_charges_e": {"C": 0.26, "H": 0.04, "O": -1.22, "N": -1.32, "Br": -0.07}, "charges_of_unlike_sites_e": {"C1": 0.0, "C2": 1.5, "C3": 0.03, "C4": 0.03, "C5": -0.07, "C6": 0.0, "C7": 0.03, "C8": 0.53, "C9": 0.35, "C10": -0.09, "C11": -0.01, "C12": 1.08, "C13": 0.03, "H1": 0.01, "H2": 0.01, "H3": 0.02, "H4": 0.03, "H5": 0.03, "H6": -0.01, "H7": 0.07, "H8": 0.15, "H9": 0.11, "H10": 0.03, "H11": 0.04, "H12": 0.05, "H13": -0.01}, "mean_basin_volumes_Å3": {"C": 9.2, "H": 6.7, "O": 17.5, "N": 13.5, "Br": 35.8}}, "ground_state": {"method": "r²SCAN+rVV10", "program": "our DFT code", "energy_above_hull_meV_per_atom": 237, "magnetic_order": "none"}, "notes_on_the_results": {"notes": ["The remaining notes are on the crystal's structure and ground state.", "Its volume ends 5% smaller than in the measured structure from which it began. The calculation leaves out thermal and zero-point expansion.", "In our tests on crystals of molecules, so narrow a gap in r²SCAN+rVV10 was typically 25 to 40% narrower than HSE06's, which may itself be too narrow."]}, "run_times": {"this_property": ["Our DFT code, r²SCAN+rVV10 single point with Bader charges (60 atoms, 70 k-points): 46 s on 16 vCPUs (AMD EPYC)."]}}